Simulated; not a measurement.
{"material": "P4/nmm LaOBr(001) on Fm-3m CoSi₂(110)", "what": "A dielectric film's permittivity, and the inverse capacitance of its ideal interface, calculated in r²SCAN+rVV10", "check_against_measurements": "The interface capacitance from this method failed its check against measurements, so it is only an ideal, abrupt interface's and shouldn't be taken for a real device's. On six measured capacitors it did worse than guessing, being about 60 m²/F too low for two of amorphous Al₂O₃, for which sapphire stood in, and from 7 too low to 9 too high for the others. The permittivities were far better than guessing, but also missed the bars that were set beforehand: the static one through a few crystals with soft modes, and the electronic one narrowly.", "cell": {"method": "Both lattices are from r²SCAN+rVV10 in VASP, and the electrode is strained to fit the film. This is the pair's smallest fit, whose faces needn't be those that would grow. The learned potential PET-MAD, with D3's dispersion, relaxed 32 placings and chose the endings and how the two lie. r²SCAN+rVV10 in our DFT code then relaxed the stack to 0.01 eV/Å, within any symmetry that it nearly had, and with the electrode's last 3 Å held where that potential left it. The DFT runs have no spin. It wasn't searched for unstable modes, and nothing tests whether the two would react.", "film": {"bulk_lattice_lengths_A": [4.143, 4.143, 7.401], "atoms": 180, "thickness_between_outer_atoms_A": 35.2, "plane_at_the_interface_before_relaxing": "6 Br"}, "electrode": {"bulk_lattice_lengths_A": [5.308, 5.308, 5.308], "atoms": 90, "thickness_between_outer_atoms_A": 9.2, "plane_at_the_interface_before_relaxing": "5 Co and 10 Si", "strain_in_the_plane": "+4.7% and −1.3%"}, "shortest_distance_across": "3.24 Å, from the electrode's Co to the film's Br"}, "definitions": "The permittivity is along the film's normal. For a film of thickness t, 1/C per area is t/(ε ε₀) plus this one interface's inverse capacitance, and a capacitor's other interface adds its own. t counts from where the film would begin if all its atoms had the density of its middle, and each Å by which that plane is moved into the film adds 11.29/ε m²/F. A negative value only means that the film acts thinner than t. The added oxide thickness is the same quantity in Å of SiO₂. The electrode's imperfect screening is included. A small part of that, the Fermi level's rise within its bands, was worked out from its levels outside the program. Here t counts from 2.21 Å above the electrode's highest atom. Our DFT code's own output counts t from the input's dielectric_boundary, midway between the two sides, and lacks that small part, so it prints another value.", "with_relaxed_ions": {"method": "r²SCAN+rVV10, on 3×3 k-points with 0.15 eV of Gaussian smearing. A charged sheet over the film draws in 3×10¹² electrons per cm², and the values come from a straight line through the potential's change in the film. The ions relax in its field, at 0 K, with the film free along its normal and in shear but clamped in its plane. Constant forces cancel those that the first relaxation left.", "program": "Our DFT code (PAW, 500 eV)", "known_error": "The permittivity was a median of 4% from measurements at room temperature, on 39 crystals, but four of the five measured above 30 came out 18 to 110% too high. The inverse capacitance failed its check, and in trials on about 40 stacks a thicker film, a tighter relaxation or an electrode's finer k-mesh moved it by up to 0.8 m²/F, but for one that then fell into another structure. Along one direction, this crystal's permittivity was 37% too high in a stack and 23% in the bulk.", "errors_from_the_lines_bend_and_any_leak_alone": {"permittivity": 0.04, "inverse_capacitance_m2_per_F": 0.07}, "static_permittivity": 11.1, "inverse_interface_capacitance_m2_per_F": 4.7, "added_oxide_thickness_A": 1.6}, "with_frozen_ions": {"method": "r²SCAN+rVV10, on 3×3 k-points with 0.15 eV of Gaussian smearing. A charged sheet over the film draws in 3×10¹² electrons per cm², and the values come from a straight line through the potential's change in the film. The ions are frozen.", "program": "Our DFT code (PAW, 500 eV)", "known_error": "The permittivity was 5% too high on average, against 36 measured crystals. This inverse capacitance wasn't compared with measurements. A k-mesh twice as fine moved it by up to 0.3 m²/F on ten electrodes. VASP repeated it within 0.5 on five of the six stacks that had a value in both codes.", "errors_from_the_lines_bend_and_any_leak_alone": {"permittivity": 0.002, "inverse_capacitance_m2_per_F": 0.03}, "electronic_permittivity": 4.27, "inverse_interface_capacitance_m2_per_F": 5.8, "added_oxide_thickness_A": 2.0}, "bulk_crystal": {"method": "The dielectric response of the film's bulk crystal in r²SCAN+rVV10, along the film's normal, at 0 K and in a fixed cell", "program": "our DFT code", "known_error": "Against measurements, the electronic value was 5% too high on average (41 crystals). The static one was a median of 5% off (43), but up to 60% too high where a mode is soft, and over three times too high in rutile.", "pressure_at_this_lattice_GPa": 0.1, "static_permittivity": 11.1, "electronic_permittivity": 4.27}, "structure": {"about": "As relaxed above. The first 180 atoms are the film's.", "cell_in_the_plane_A": [[4.143, 8.287], [-8.287, 8.287]], "symbols": "Br La O O La Br Br La O O La Br Br La O O La Br Br La O O La Br Br La O O La Br Br La O O La Br Br La O O La Br Br La O O La Br Br La O O La Br Br La O O La Br Br La O O La Br Br La O O La Br Br La O O La Br Br La O O La Br Br La O O La Br Br La O O La Br Br La O O La Br Br La O O La Br Br La O O La Br Br La O O La Br Br La O O La Br Br La O O La Br Br La O O La Br Br La O O La Br Br La O O La Br Br La O O La Br Br La O O La Br Br La O O La Br Br La O O La Br Br La O O La Br Co Si Si Co Si Si Co Si Si Co Si Si Co Si Si Co Si Si Co Si Si Co Si Si Co Si Si Co Si Si Co Si Si Co Si Si Co Si Si Co Si Si Co Si Si Co Si Si Co Si Si Co Si Si Co Si Si Co Si Si Co Si Si Co Si Si Co Si Si Co Si Si Co Si Si Co Si Si Co Si Si Co Si Si Co Si Si Co Si Si", "positions_A": "-2.06 4.13 53.53; -4.13 6.20 51.95; -4.13 4.13 50.75; -2.06 6.20 50.75; -2.06 4.13 49.56; -4.13 6.20 48.07; -2.06 4.13 46.03; -4.13 6.20 44.53; -4.13 4.13 43.34; -2.06 6.20 43.34; -2.06 4.13 42.14; -4.13 6.20 40.65; -2.06 4.13 38.61; -4.13 6.20 37.12; -4.13 4.13 35.93; -2.06 6.20 35.93; -2.06 4.13 34.73; -4.13 6.20 33.24; -2.06 4.13 31.20; -4.13 6.20 29.71; -4.13 4.13 28.52; -2.06 6.20 28.52; -2.06 4.13 27.32; -4.13 6.20 25.83; -2.06 4.13 23.80; -4.13 6.20 22.30; 0.01 12.42 21.11; -2.06 6.21 21.11; -2.06 4.13 19.92; -4.14 6.19 18.37; -2.06 8.27 53.53; -4.13 10.34 51.95; -4.13 8.27 50.75; -2.06 10.34 50.75; -2.06 8.27 49.56; -4.13 10.34 48.07; -2.06 8.27 46.03; -4.13 10.34 44.53; -4.13 8.27 43.34; -2.06 10.34 43.34; -2.06 8.27 42.14; -4.13 10.34 40.65; -2.06 8.27 38.61; -4.13 10.34 37.12; -4.13 8.27 35.93; -2.06 10.34 35.93; -2.06 8.27 34.73; -4.13 10.34 33.24; -2.06 8.27 31.20; -4.13 10.34 29.71; -4.13 8.27 28.52; -2.06 10.34 28.52; -2.06 8.27 27.32; -4.13 10.34 25.83; -2.06 8.28 23.79; -4.13 10.35 22.30; -4.13 8.27 21.11; -2.05 10.35 21.10; -2.06 8.27 19.92; -4.12 10.36 18.37; -2.06 12.42 53.53; -4.13 14.49 51.95; -4.13 12.42 50.75; -6.20 6.20 50.75; -2.06 12.42 49.56; -4.13 14.49 48.07; -2.06 12.42 46.03; -4.13 14.49 44.53; -4.13 12.42 43.34; -2.06 14.49 43.34; -2.06 12.42 42.14; -4.13 14.49 40.65; -2.06 12.42 38.61; -4.13 14.49 37.12; -4.13 12.42 35.93; -2.06 14.49 35.93; -2.06 12.42 34.73; -4.13 14.49 33.24; -2.06 12.42 31.20; -4.13 14.49 29.71; -4.13 12.42 28.52; -2.06 14.49 28.52; -2.06 12.42 27.32; -4.13 14.49 25.83; -2.06 12.42 23.79; -4.13 14.49 22.31; -4.13 12.42 21.11; -2.07 14.49 21.10; -2.06 12.42 19.91; -4.22 14.45 18.34; -6.20 8.27 53.53; 0.01 2.06 51.95; -8.27 8.27 50.75; -6.20 10.34 50.75; -6.20 8.27 49.56; 0.01 2.06 48.07; -6.20 8.27 46.03; 0.01 2.06 44.53; 0.01 -0.01 43.34; -6.20 10.34 43.34; -6.20 8.27 42.14; 0.01 2.06 40.65; -6.20 8.27 38.61; 0.01 2.06 37.12; 0.01 -0.01 35.93; -6.20 10.34 35.93; -6.20 8.27 34.73; 0.01 2.06 33.24; -6.20 8.27 31.20; 0.01 2.06 29.71; 0.01 -0.01 28.52; -6.20 10.34 28.52; -6.20 8.27 27.32; 0.01 2.06 25.83; -6.20 8.27 23.79; 0.02 2.06 22.31; -4.13 16.55 21.11; -6.20 10.34 21.11; -6.20 8.28 19.92; 0.04 2.03 18.38; 2.09 4.13 53.53; 0.01 6.20 51.95; 0.01 4.13 50.75; 2.09 6.20 50.75; 2.09 4.13 49.56; 0.01 6.20 48.07; 2.09 4.13 46.03; 0.01 6.20 44.53; 0.01 4.13 43.34; 2.09 6.20 43.34; 2.09 4.13 42.14; 0.01 6.20 40.65; 2.09 4.13 38.61; 0.01 6.20 37.12; 0.01 4.13 35.93; 2.09 6.20 35.93; 2.09 4.13 34.73; 0.01 6.20 33.24; 2.09 4.13 31.20; 0.01 6.20 29.71; 0.01 4.13 28.52; 2.09 6.20 28.52; 2.09 4.13 27.32; 0.01 6.20 25.83; 2.09 4.13 23.80; 0.01 6.20 22.31; 0.01 4.13 21.11; 2.08 6.20 21.12; 2.08 4.13 19.92; -0.01 6.23 18.38; 2.09 8.27 53.53; 0.01 10.34 51.95; 0.01 8.27 50.75; -2.06 2.06 50.75; 2.09 8.27 49.56; 0.01 10.34 48.07; 2.09 8.27 46.03; 0.01 10.34 44.53; 0.01 8.27 43.34; 2.09 10.34 43.34; 2.09 8.27 42.14; 0.01 10.34 40.65; 2.09 8.27 38.61; 0.01 10.34 37.12; 0.01 8.27 35.93; 2.09 10.34 35.93; 2.09 8.27 34.73; 0.01 10.34 33.24; 2.09 8.27 31.20; 0.01 10.34 29.71; 0.01 8.27 28.52; 2.09 10.34 28.52; 2.09 8.27 27.32; 0.01 10.35 25.83; 2.09 8.27 23.80; 0.01 10.35 22.31; 0.01 8.28 21.11; -2.05 2.06 21.12; 2.09 8.27 19.93; 0.11 10.39 18.34; -2.06 12.42 6.00; -5.11 6.10 6.05; 0.17 12.10 6.05; 0.84 10.76 7.76; -1.43 11.17 7.79; -2.68 13.66 7.79; -2.06 12.42 9.63; -5.16 6.19 9.63; 0.22 12.00 9.63; 0.85 10.74 11.47; -1.41 11.11 11.43; -2.71 13.72 11.43; -2.06 12.42 13.18; -5.18 6.19 13.29; 0.20 11.98 13.32; 0.79 10.76 15.20; -1.51 11.27 15.09; -2.60 13.56 15.09; -0.40 0.82 6.00; 0.69 2.79 6.05; -6.46 8.79 6.05; -5.79 7.44 7.76; -3.92 16.14 7.79; -1.02 2.06 7.79; -0.40 0.82 9.63; 0.65 2.88 9.63; -6.42 8.71 9.62; -5.79 7.47 11.45; -3.92 16.15 11.46; -1.02 2.06 11.47; -0.41 0.82 13.34; 0.64 2.89 13.31; -6.42 8.69 13.29; -5.80 7.42 15.12; -3.88 16.11 15.04; -1.10 2.14 15.05; -2.89 5.79 6.00; -1.80 7.76 6.05; -0.66 5.47 6.05; 0.01 4.13 7.76; -2.26 4.54 7.79; -3.51 7.03 7.79; -2.89 5.78 9.64; -1.84 7.84 9.62; -0.62 5.38 9.63; 0.01 4.13 11.46; -2.26 4.53 11.47; -3.53 7.03 11.46; -2.89 5.78 13.33; -1.84 7.85 13.29; -0.61 5.37 13.31; 0.01 4.13 15.14; -2.24 4.49 15.07; -3.53 7.13 15.03; -5.37 10.76 6.00; -4.29 12.73 6.05; -3.14 10.44 6.05; -2.47 9.10 7.76; -4.75 9.51 7.79; -6.00 12.01 7.79; -5.37 10.77 9.64; -4.33 12.83 9.63; -3.10 10.35 9.63; -2.47 9.08 11.45; -4.73 9.52 11.46; -6.00 12.02 11.47; -5.37 10.77 13.33; -4.32 12.85 13.32; -3.08 10.36 13.29; -2.46 9.13 15.12; -4.73 9.42 15.03; -6.02 12.06 15.07; 0.43 7.44 6.00; 1.51 9.42 6.05; 2.66 7.13 6.05; -4.96 14.07 7.76; 1.05 6.20 7.79; -0.19 8.69 7.79; 0.43 7.44 9.63; 1.47 9.50 9.63; 2.70 7.04 9.63; -4.97 14.09 11.47; 1.05 6.20 11.47; -0.19 8.68 11.46; 0.44 7.44 13.34; 1.44 9.53 13.33; 2.73 7.02 13.33; -4.90 14.08 15.20; 1.12 6.12 15.05; -0.23 8.73 15.04"}, "run_times": ["structure search with the learned potential PET-MAD and D3 (270 atoms): 279 s on 16 vCPUs (AMD EPYC).", "r²SCAN+rVV10 relaxation of the stack in our DFT code (270 atoms): 2,648 s on 32 vCPUs (AMD EPYC).", "r²SCAN+rVV10 gating of the stack with frozen ions in our DFT code (270 atoms): 1,461 s on 32 vCPUs (AMD EPYC).", "r²SCAN+rVV10 gating of the stack with relaxed ions in our DFT code (270 atoms): 4,946 s on 60 vCPUs (Intel Xeon).", "r²SCAN+rVV10 dielectric response of the bulk crystal in our DFT code (6 atoms): 66 s on 16 vCPUs (Intel Xeon)."]}